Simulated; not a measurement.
{"series": "Ions by the loss of Me from SnHₙMe, in the gas", "what_changes": "the number of H ligands, n", "about": "These values are gathered from the members' own records, and the series may have further members that aren't given here. A pair of members is compared in the methods that have both. The methods disagree on it if two put it in opposite orders, each by more than any stated margin, and it's otherwise too close to tell if one is within that margin. Signs are counted likewise. A percentage is null where the mean size is within the margin. Agreement between methods doesn't show that they're right.", "quantities": [{"quantity": "the threshold at 0 K of dissociative attachment, with the electron on what is lost, in eV", "methods_and_checks": ["A threshold is the least energy that an electron has to bring for the parts at rest, with no barrier or resonance calculated, and a negative one means that the step gives out energy. Single points in PySCF, in a triple-zeta basis with diffuse functions (quadruple zeta for CCSD(T)), on ωB97X-D3(BJ) structures, with a shared spin–orbit shift and, unless the value is vertical, zero-point energy. A member may never have been made. Each ion has the lowest form that any start reached. Other isomers weren't searched for, and may lie lower. Thresholds of attachment aren't checked against measurements."], "members": [{"member": "e⁻ + SnMe → Sn + CH3⁻", "note": "One determinant may give only part of the spin–orbit lowering of the free Sn, so thresholds that produce it may be too high.", "ωB97M-V": 2.21, "PBE0-D3(BJ)": 2.3, "r²SCAN-D4": 2.24, "B2GP-PLYP-D3(BJ)": 2.26, "CCSD(T)": 2.16}, {"member": "e⁻ + SnHMe → SnH + CH3⁻", "ωB97M-V": 2.25, "PBE0-D3(BJ)": 2.33, "r²SCAN-D4": 2.24, "B2GP-PLYP-D3(BJ)": 2.31, "CCSD(T)": 2.25}, {"member": "e⁻ + SnH2Me → SnH2 + CH3⁻", "ωB97M-V": 1.68, "PBE0-D3(BJ)": 1.83, "r²SCAN-D4": 1.83, "B2GP-PLYP-D3(BJ)": 1.72, "CCSD(T)": 1.64}, {"member": "e⁻ + SnH3Me → SnH3 + CH3⁻", "ωB97M-V": 2.87, "PBE0-D3(BJ)": 2.91, "r²SCAN-D4": 2.79, "B2GP-PLYP-D3(BJ)": 2.93, "CCSD(T)": 2.87}], "agreement": {"margin": 0.05, "all methods": {"on_each_member's_sign": {"agree": 4, "disagree": 0}, "on_each_pair's_order": {"agree": 5, "disagree": 0, "too_close_to_tell": 1}}, "PBE0-D3(BJ) against ωB97M-V": {"on_each_member's_sign": {"agree": 4, "disagree": 0}, "on_each_pair's_order": {"agree": 5, "disagree": 0, "too_close_to_tell": 1}, "mean_difference": 0.09, "mean_absolute_difference_as_percent_of_the_mean_size": 4.0, "mean_absolute_difference_in_changes_between_members_as_percent_of_their_mean_size": 9.4}, "r²SCAN-D4 against ωB97M-V": {"on_each_member's_sign": {"agree": 4, "disagree": 0}, "on_each_pair's_order": {"agree": 5, "disagree": 0, "too_close_to_tell": 1}, "mean_difference": 0.0225, "mean_absolute_difference_as_percent_of_the_mean_size": 3.0, "mean_absolute_difference_in_changes_between_members_as_percent_of_their_mean_size": 20.2}, "B2GP-PLYP-D3(BJ) against ωB97M-V": {"on_each_member's_sign": {"agree": 4, "disagree": 0}, "on_each_pair's_order": {"agree": 5, "disagree": 0, "too_close_to_tell": 1}, "mean_difference": 0.0525, "mean_absolute_difference_as_percent_of_the_mean_size": 2.3, "mean_absolute_difference_in_changes_between_members_as_percent_of_their_mean_size": 1.9}, "CCSD(T) against ωB97M-V": {"on_each_member's_sign": {"agree": 4, "disagree": 0}, "on_each_pair's_order": {"agree": 5, "disagree": 0, "too_close_to_tell": 1}, "mean_difference": -0.0225, "mean_absolute_difference_as_percent_of_the_mean_size": 1.0, "mean_absolute_difference_in_changes_between_members_as_percent_of_their_mean_size": 5.3}}}, {"quantity": "the threshold at 0 K of dissociative ionisation, in eV", "methods_and_checks": ["A threshold is the least energy that an electron has to bring for the parts at rest, with no barrier or resonance calculated, and a negative one means that the step gives out energy. Single points in PySCF, in a triple-zeta basis with diffuse functions (quadruple zeta for CCSD(T)), on ωB97X-D3(BJ) structures, with a shared spin–orbit shift and, unless the value is vertical, zero-point energy. A member may never have been made. Each ion has the lowest form that any start reached. Other isomers weren't searched for, and may lie lower. The check that follows covers only the members that are marked as within it. On 16 measured thresholds of dissociative ionisation (of halomethanes, three hydrides and three carbonyls), ωB97M-V is off by a mean of 0.25 eV (2.1%), which passes the limit of 3% that was set beforehand, as do its trends."], "members": [{"member": "e⁻ + SnMe → Sn⁺ + CH3 + 2 e⁻", "ωB97M-V": 9.3, "PBE0-D3(BJ)": 9.38, "r²SCAN-D4": 9.36, "B2GP-PLYP-D3(BJ)": 9.27, "CCSD(T)": 9.35}, {"member": "e⁻ + SnHMe → SnH⁺ + CH3 + 2 e⁻", "ωB97M-V": 9.58, "PBE0-D3(BJ)": 9.61, "r²SCAN-D4": 9.58, "B2GP-PLYP-D3(BJ)": 9.53, "CCSD(T)": 9.6}, {"member": "e⁻ + SnH2Me → SnH2⁺ (as loosely held pieces) + CH3 + 2 e⁻", "note": "SnH2⁺ has 2 stretched or broken Sn–H bonds (2.47 Å) and 1 new H–H contact at a bonding distance (0.76 Å). Without the long bonds, its pieces are Sn (Hirshfeld charge +0.86) and H2 (Hirshfeld charge +0.14). So this value isn't comparable with an intact ion's.", "ωB97M-V": 9.45, "PBE0-D3(BJ)": 9.51, "r²SCAN-D4": 9.51, "B2GP-PLYP-D3(BJ)": 9.29, "CCSD(T)": 9.44}, {"member": "e⁻ + SnH3Me → SnH3⁺ + CH3 + 2 e⁻", "ωB97M-V": 10.48, "PBE0-D3(BJ)": 10.47, "r²SCAN-D4": 10.4, "B2GP-PLYP-D3(BJ)": 10.44, "CCSD(T)": 10.54}], "agreement": {"margin": 0.05, "all methods": {"on_each_member's_sign": {"agree": 4, "disagree": 0}, "on_each_pair's_order": {"agree": 5, "disagree": 0, "too_close_to_tell": 1}}, "PBE0-D3(BJ) against ωB97M-V": {"on_each_member's_sign": {"agree": 4, "disagree": 0}, "on_each_pair's_order": {"agree": 6, "disagree": 0}, "mean_difference": 0.04, "mean_absolute_difference_as_percent_of_the_mean_size": 0.5, "mean_absolute_difference_in_changes_between_members_as_percent_of_their_mean_size": 8.2}, "r²SCAN-D4 against ωB97M-V": {"on_each_member's_sign": {"agree": 4, "disagree": 0}, "on_each_pair's_order": {"agree": 6, "disagree": 0}, "mean_difference": 0.01, "mean_absolute_difference_as_percent_of_the_mean_size": 0.5, "mean_absolute_difference_in_changes_between_members_as_percent_of_their_mean_size": 13.1}, "B2GP-PLYP-D3(BJ) against ωB97M-V": {"on_each_member's_sign": {"agree": 4, "disagree": 0}, "on_each_pair's_order": {"agree": 5, "disagree": 0, "too_close_to_tell": 1}, "mean_difference": -0.07, "mean_absolute_difference_as_percent_of_the_mean_size": 0.7, "mean_absolute_difference_in_changes_between_members_as_percent_of_their_mean_size": 10.9}, "CCSD(T) against ωB97M-V": {"on_each_member's_sign": {"agree": 4, "disagree": 0}, "on_each_pair's_order": {"agree": 6, "disagree": 0}, "mean_difference": 0.03, "mean_absolute_difference_as_percent_of_the_mean_size": 0.4, "mean_absolute_difference_in_changes_between_members_as_percent_of_their_mean_size": 6.5}}}, {"quantity": "the threshold at 0 K of dissociative attachment, with the electron on what remains, in eV", "methods_and_checks": ["A threshold is the least energy that an electron has to bring for the parts at rest, with no barrier or resonance calculated, and a negative one means that the step gives out energy. Single points in PySCF, in a triple-zeta basis with diffuse functions (quadruple zeta for CCSD(T)), on ωB97X-D3(BJ) structures, with a shared spin–orbit shift and, unless the value is vertical, zero-point energy. A member may never have been made. Each ion has the lowest form that any start reached. Other isomers weren't searched for, and may lie lower. Thresholds of attachment aren't checked against measurements."], "members": [{"member": "e⁻ + SnMe → Sn⁻ + CH3", "ωB97M-V": 1.15, "PBE0-D3(BJ)": 0.98, "r²SCAN-D4": 0.75, "B2GP-PLYP-D3(BJ)": 1.09, "CCSD(T)": 0.98}, {"member": "e⁻ + SnHMe → SnH⁻ + CH3", "ωB97M-V": 1.22, "PBE0-D3(BJ)": 1.05, "r²SCAN-D4": 0.79, "B2GP-PLYP-D3(BJ)": 1.18, "CCSD(T)": 1.13}, {"member": "e⁻ + SnH2Me → SnH2⁻ + CH3", "ωB97M-V": 0.59, "PBE0-D3(BJ)": 0.53, "r²SCAN-D4": 0.35, "B2GP-PLYP-D3(BJ)": 0.55, "CCSD(T)": 0.52}, {"member": "e⁻ + SnH3Me → SnH3⁻ + CH3", "ωB97M-V": 1.06, "PBE0-D3(BJ)": 1.01, "r²SCAN-D4": 0.81, "B2GP-PLYP-D3(BJ)": 1.06, "CCSD(T)": 1.04}], "agreement": {"margin": 0.05, "all methods": {"on_each_member's_sign": {"agree": 4, "disagree": 0}, "on_each_pair's_order": {"agree": 3, "disagree": 1, "too_close_to_tell": 2}}, "PBE0-D3(BJ) against ωB97M-V": {"on_each_member's_sign": {"agree": 4, "disagree": 0}, "on_each_pair's_order": {"agree": 4, "disagree": 0, "too_close_to_tell": 2}, "mean_difference": -0.112, "mean_absolute_difference_as_percent_of_the_mean_size": 11.2, "mean_absolute_difference_in_changes_between_members_as_percent_of_their_mean_size": 23.7}, "r²SCAN-D4 against ωB97M-V": {"on_each_member's_sign": {"agree": 4, "disagree": 0}, "on_each_pair's_order": {"agree": 3, "disagree": 1, "too_close_to_tell": 2}, "mean_difference": -0.33, "mean_absolute_difference_as_percent_of_the_mean_size": 32.8, "mean_absolute_difference_in_changes_between_members_as_percent_of_their_mean_size": 36.4}, "B2GP-PLYP-D3(BJ) against ωB97M-V": {"on_each_member's_sign": {"agree": 4, "disagree": 0}, "on_each_pair's_order": {"agree": 5, "disagree": 0, "too_close_to_tell": 1}, "mean_difference": -0.035, "mean_absolute_difference_as_percent_of_the_mean_size": 3.5, "mean_absolute_difference_in_changes_between_members_as_percent_of_their_mean_size": 9.1}, "CCSD(T) against ωB97M-V": {"on_each_member's_sign": {"agree": 4, "disagree": 0}, "on_each_pair's_order": {"agree": 5, "disagree": 1}, "mean_difference": -0.0875, "mean_absolute_difference_as_percent_of_the_mean_size": 8.7, "mean_absolute_difference_in_changes_between_members_as_percent_of_their_mean_size": 23.7}}}]}